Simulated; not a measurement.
{"formula": "Hf3TcRu2", "space_group": "P4/mmm", "property": "optical response and colour of a metal", "method": {"name": "r²SCAN", "program": "our DFT code", "known_error": "In our tests on 21 metals, its reflectance near 633 nm missed the measured one by 4 percentage points in the median, but by 19 to 28 in copper, TiN and AuAl₂, and in an earlier test by 38 in VN."}, "notes": ["The spectrum is that of independent particles, without local fields or spin–orbit coupling. The free electrons' damping isn't calculated, but taken as 0.1 eV. The transitions between bands are smeared by 0.1 eV, and their lifetimes, which would smooth peaks and dips, are left out.", "A reflectance is a flat surface's at normal incidence, and the colour is that of its mirror reflection in daylight. They and ε are means over polarisations. The film is free-standing and has that mean ε, and the sunlight is AM1.5G. The sphere is far smaller than the wavelength, and a value for a range is a mean over photon energy. The dip is the lowest clear local minimum from 390 to 750 nm, and its place is only rough.", "The lowest plasmon is taken as the first energy at which ε₁ rises through zero with an ε₂ under 2, or under 5 if that zero is sharp. The strongest peak of energy loss can lie far higher. Over 8 eV ε₁ often grazes zero, so the plasmon can be many eV wide, and another zero could have counted. Its energy hasn't been tested against measurement."], "values": {"unscreened_plasma_energy_of_free_electrons_eV": 5.3, "least_unscreened_plasma_energy_over_polarisations_eV": 4.96, "polarisation_of_plasmon_and_onset": "none, as they are those of the mean ε", "lowest_plasmon_eV": 12.93, "interband_onset_eV": null, "reflectance_percent": {"450 nm": 49, "550 nm": 49, "633 nm": 52, "650 nm": 52}, "permittivity_at_633_nm": {"ε1": 10, "ε2": 23}, "dip_in_reflectance": {"wavelength_nm": 400, "reflectance_percent": 48}, "interband_ε2": {"0.5 eV": 24, "0.75 eV": 8.3, "1 eV": 8.3, "1.25 eV": 11, "1.5 eV": 16, "2 eV": 23, "3 eV": 19, "5 eV": 14}, "colour_CIELAB": {"L*": 76, "a*": 2, "b*": 1, "C*": 2}, "sunlight_absorbed_by_an_opaque_piece_percent": 47, "daylight_through_a_10_nm_film_percent": 21, "width_of_hyperbolic_range_eV": 0.0, "absorption_of_a_small_sphere_in_water_um2_per_um3": {"400 to 700 nm": 9.6, "700 to 1350 nm": 5.9}, "mean_interband_ε2_from_800_to_2500_nm": 12}, "structure": {"cell": {"a": 3.233, "c": 9.722}, "sites": [["Hf", "1a", 0, 0, 0], ["Hf", "2g", 0, 0, 0.3348], ["Tc", "1d", 0.5, 0.5, 0.5], ["Ru", "2h", 0.5, 0.5, 0.1641]], "relaxed_in": "r²SCAN", "starting_structure": "a calculated one from the Open Quantum Materials Database"}, "ground_state": {"method": "r²SCAN", "program": "our DFT code", "energy_above_hull_meV_per_atom": 2, "magnetic_order": "none"}, "repeats": [{"of": "a metal's optical spectrum", "report": ["Where the record gives no value, any figure that this repeat has for it isn't a value either.", "Optical spectrum by independent particles, in VASP with r²SCAN, on the structure that r²SCAN relaxed in our DFT code, without local fields or spin–orbit coupling. It takes from our DFT code what the highest bands add to ε₁. The free electrons' damping isn't calculated, but taken as 0.1 eV. VASP smears the transitions by 0.24 eV, against 0.1 in our DFT code, so more of the lowest ones' absorption can show at 0.5 eV.", "The free electrons' plasma energy is 5.18 eV (5.4 across c and 4.7 along c). The plasmon is given for light polarised across c, where the crystal conducts best. That polarisation's ε₁ first rises through zero at 1.09 eV, but with an ε₂ of 14 that is too damped to count as a plasmon. The lowest zero that is sharp, or has little loss, is the plasmon at 13.29 eV.", "The transitions between bands give a mean ε₂ of 28 at 0.5 eV, 9.5 at 1 eV, 22 at 2 eV, 19 at 3 eV and 14 at 5 eV. Up to 8 eV, it has a peak of 22 at 2.0 eV. For light polarised across c, their ε₂ is already over 1 at 0.3 eV, the lowest energy that is looked at, so no onset is given. A clear window, in which it stays under 1 just above the plasmon, is looked for only where the plasmon lies under 5 eV.", "At 633 nm (1.96 eV) the mean ε is 11 + 23i, which carries no surface plasmon at this wavelength, so that the quality −ε₁/ε₂ counts as 0, and a flat surface reflects 51%, as a mean over polarisations.", "It reflects 49% at 450 nm, 50% at 550 nm and 51% at 650 nm. In daylight that is a lightness L* of 76, with a* = 1 (red is positive and green negative) and b* = 1 (yellow is positive and blue negative), for a chroma of 1.", "An opaque piece absorbs 47% of sunlight (AM1.5G), and a free film 10 nm thick, with its ε averaged over directions, would pass 21% of daylight.", "A sphere of it in water, far smaller than the wavelength, has a cross-section for absorption, in μm² for each μm³, of 9.5 from 400 to 700 nm and 6.1 from 700 to 1350 nm, as means over photon energy. Between 0.5 and 5 eV its most prominent peak is at 1.05 eV, where it is 9.6 and ε is −2.7 + 9.0i for the polarisation that absorbs most. By 5 eV it has risen further, to 38. The sphere's plasmon needs ε₁ near −3.5 and a small ε₂.", "From 800 to 2500 nm the transitions between bands give a mean ε₂ of 13. Within that range their ε₂ is 28 at 0.5 eV, 12 at 0.75 eV, 9.5 at 1 eV, 11 at 1.25 eV and 16 at 1.5 eV.", "Between 0.3 and 8 eV, ε₁ has opposite signs for two polarisations over no range that is 0.05 eV wide, so it isn't hyperbolic.", "These values are from the mean of the spectra on several k-meshes, whose plasma energies are 5.1, 5.2 and 5.2 eV."]}], "notes_on_the_results": {"notes": ["The free electrons' plasma energy is 5.30 eV (5.5 across c and 5.0 along c). The mean ε₁ first rises through zero at 1.07 eV, but with an ε₂ of 11 that is too damped to count as a plasmon. The lowest zero that is sharp, or has little loss, is the plasmon at 12.93 eV.", "Up to 8 eV, the mean ε₂ of the transitions between bands has local peaks of 23 at 1.9 eV and 12 at 6.5 eV. It is already over 1 at 0.3 eV, the lowest energy that is looked at, so no onset is given. A clear window, in which it stays under 1 just above the plasmon, is looked for only where the plasmon lies under 5 eV.", "Between 0.5 and 5 eV, a small sphere of it in water absorbs with its most prominent peak at 1.03 eV, where its cross-section for each volume is 11 μm² per μm³ and ε is −2.7 + 7.5i. By 5 eV that cross-section has risen further, to 38. The sphere's plasmon needs ε₁ near −3.5 and a small ε₂."]}, "run_times": {"this_property": ["Our DFT code, r²SCAN single point with independent-particle optics (6 atoms, 588 k-points, 147-point k-mesh for the optics, 124 bands, k·p interpolation between the k-points): 53 s on 4 vCPUs (Intel Xeon)."]}}